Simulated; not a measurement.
{"formula": "TaMoCo6", "space_group": "P-6m2", "property": "magnetocrystalline anisotropy and orbital moments", "method": {"name": "r²SCAN with spin–orbit coupling, in the projected form, by second variation, summed by tetrahedra, without the spins' canting", "program": "dft", "known_error": "On 20 ferromagnetic metals in our tests, given their measured structures and orders, it had the measured easy direction for 16 and the anisotropy constant within a factor of two for 10, but another order can reverse its sign. r²SCAN has no unique form for spins that can tilt. On 60 random magnets with small cells, in the DFT code but with smearing, older PAW data and coarser k-meshes, the spin–orbit part in its multicollinear form, which we trust less, differed from the projected form's by a median of 21%, and had the other sign for 6."}, "notes": ["With so heavy an element, second variation can be a third off a self-consistent result.", "The anisotropy is for 0 K, and includes the dipolar energy. We haven't tested the orbital moments against measurements.", "The remaining notes are on the crystal's structure and ground state.", "r²SCAN puts the magnetic metals Cr, Fe and Co too low in energy beside many of their compounds, so one that has been made can seem unstable, most of all where that element is among its competing phases.", "A non-collinear magnetic order, of which none was calculated, may be lower.", "r²SCAN can give a metal moments that are too large, or that the real one lacks, and can choose the wrong order."], "caution": "The crystal's structure or ground state is in some doubt; see the notes after the results.", "structure": {"cell": {"a": 5.104, "c": 4.172}, "sites": [["Ta", "1a", 0, 0, 0], ["Mo", "1d", "1/3", "2/3", 0.5], ["Co", "3j", 0.5037, 0.4963, 0], ["Co", "3k", 0.8259, 0.1741, 0.5]], "relaxed_in": "r²SCAN", "starting_structure": "a calculated one from the Materials Project"}, "values": {"anisotropy_constant_MJ_per_m3": 1.53, "anisotropy_energy_meV_per_magnetic_atom": 0.15, "easy_axis": "c", "hard_axis": "b", "direction_is_clear_of_the_k_point_error": true, "orbital_moments_μB": {"spins along c": {"Ta": -0.005, "Mo": -0.005, "Co1": 0.06, "Co2": 0.061}, "spins along [210]": {"Ta": -0.002, "Mo": -0.004, "Co1": 0.05, "Co2": 0.05}}}, "ground_state": {"method": "r²SCAN", "program": "dft", "energy_above_hull_meV_per_atom": 73, "magnetic_order": "antiferromagnetic"}, "notes_on_the_results": {"notes": ["In the calculated order, spins are parallel out to 2.53 Å, and opposed in 2/3 of the Co1–Co1 pairs at 2.61 Å and in 2/3 of the Co2–Co2 pairs at 2.67 Å. An element's sites are numbered as they come in the structure. The real crystal's pattern can be another.", "Spin–orbit coupling is added to the collinear state by second variation. In r²SCAN the spin moments within atomic spheres are Ta ±0.08; Mo ±0.08; Co1 ±1.28 and ±1.13; Co2 ±1.24 and ±1.17 μB.", "The easiest direction is c. Spins along [210] cost 0.150 meV per magnetic atom more, and along b, the hardest, 0.155. The barrier between the first two is K = 1.53 MJ/m³, to within about 0.02 from the k-points and how they are summed. The order has less symmetry than the crystal, and this is for the domain whose spins are reversed by the shortest step along [110] and kept by that along b.", "In meV per magnetic atom, the energy along [210] less that along c is made of +0.123 from spin–orbit coupling in second variation with smearing, +0.001 from removing the smearing and +0.026 from the dipolar fields between the atoms (without a sample's shape). Half the change in each element's spin–orbit energy is Ta +0.013, Mo −0.012, Co +0.121. That splits what two elements cause together equally between them, and would add up to the first part if second order were exact.", "Orbital moments are means over a site's atoms, projected on orthogonalised (Löwdin) atomic orbitals, in second variation, and positive where parallel to the atom's spin.", "The dipolar part is summed over the spin density of the run without spin–orbit coupling. It leaves out each atom's field on itself, taking an atom to be all the points that lie nearest to it.", "In its projected form, r²SCAN sees the spin density only along the direction that is being tested, so a tilt of the spins away from that direction has no exchange field. Symmetry lets the spins cant when they lie along some of these directions. The projected form leaves out the energy of that canting, which can exceed the whole anisotropy, and reverse its sign.", "The finest k-mesh has 1,728 points. The directions' energies are summed on it by tetrahedra, which have no smearing but converge more slowly with the k-mesh. The density, the spin and orbital moments and the elements' shares have a Gaussian smearing of 0.1 eV. The PAW data and the cutoff, of 561 eV, are the defaults of the DFT code.", "The remaining notes are on the crystal's structure and ground state.", "Learned potentials relaxed some other structures of this formula and put them higher, and DFT didn't calculate them, so one may still be lower.", "In its magnetic order, a distortion shifts atoms by up to 0.04 Å, which is averaged out in the structure that is given."]}, "run_times": {"this_property": ["r²SCAN single point (16 atoms, 216 k-points, spin-polarised): 74 s on 8 vCPUs (Intel Xeon).", "NumPy and SciPy, dipolar sum over the spin density: 7 s on 8 vCPUs (Intel Xeon).", "r²SCAN single point with force-theorem magnetic anisotropy, continued from the converged state (16 atoms, 216 k-points, 1,728-point k-mesh for the non-self-consistent bands, spin-polarised): 50 min on 8 vCPUs (Intel Xeon).", "Together these used 6.9 vCPU-hours."]}}